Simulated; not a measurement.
{"formula": "SnNb2O6", "space_group": "C2/c", "property": "point defect", "of": {"defect": "Tb on Sn's site"}, "method": {"name": "HSE06 supercell at one k-point, with the atoms held where r²SCAN left them after a search in PBEsol, and corrected for its size, with the 4f electrons of Tb held in the core, as many as Tb³⁺ has", "program": "VASP 6.6.1, with our DFT code for the band gap and the permittivities, and pydefect 0.10.1 for the correction", "known_error": "This sort of defect wasn't checked systematically, but donors' levels deeper than 0.1 eV were 0.3 eV from measured ones on average, and anion vacancies' 0.5 eV; any level at which the 4f shell of Tb gains or loses an electron is missing, and so is any charge that needs one."}, "notes": ["Charges from +1 to −1 were calculated, in a supercell of 72 atoms whose images lie 10.4 Å apart. There, at one mean-value k-point, away from Γ, VASP relaxed seven defect structures with PBEsol, and then, with r²SCAN, the best at each charge that the defect held. A relaxation stops, often at its first step in the second functional, once it is predicted to gain under 4 meV more in the first or 8 meV in the second, and that gain is counted. One that runs out of steps may have up to 50 meV left. The size correction (after Kumagai and Oba) uses a static permittivity of 20 to over 200 by axis.", "The 4f electrons of Tb are held in the core, so any band edge, level or trapping that they would bring is left out.", "Only the nearest neighbours are listed, so longer bonds may be left out.", "In such a compound of Nb, HSE06's gap may be too wide as well as too narrow, and the levels' depths err with it.", "The remaining notes are on the crystal's structure and ground state.", "The gap in r²SCAN is typically 20 to 30% too narrow, by our tests."], "caution": "Some of these results are doubtful; see the notes after them.", "structure": {"cell": {"a": 17.168, "b": 4.892, "c": 5.586, "beta": 91.4}, "sites": [["Sn", "4e", 0, 0.2273, 0.25], ["Nb", "8f", 0.1699, 0.2407, 0.6749], ["O", "8f", 0.0729, 0.0804, 0.5931], ["O", "8f", 0.1435, 0.4605, 0.9267], ["O", "8f", 0.2192, 0.0607, 0.3508]], "relaxed_in": "r²SCAN", "starting_structure": "a measured one from the Crystallography Open Database"}, "values": {"host_band_gap_eV": 2.5, "stable_charges": null, "transition_levels": [{"charges": "+1/0", "above_valence_band_eV": null, "below_conduction_band_eV": null}]}, "ground_state": {"method": "r²SCAN", "program": "our DFT code", "energy_above_hull_meV_per_atom": 0, "magnetic_order": "none"}, "notes_on_the_results": {"notes": ["VASP then ran HSE06 on two of the defect's structures and on the perfect cell, with the atoms held. Those are the states that were stable in r²SCAN or might become so, and the hybrid hasn't tested any other charge. The valence-band top is the perfect cell's highest level, moved by r²SCAN's step from its k-point to the true top, and the gap of 2.5 eV is HSE06's by our DFT code. These values leave out spin–orbit coupling, which hardly changes the ground state's gap.", "The study in r²SCAN has these doubts. An electron traps itself beside it by 0.24 eV, and in the perfect crystal by perhaps 0.18 eV, so the defect hardly binds it, and the energy and levels at a charge of 0 aren't counted. The hybrid ran only on its structures, so a level beside a charge of 0 isn't settled here either.", "As the Fermi level rises through the gap, the defect's charge seems to go from +1 to 0. (+1/0) isn't settled, and came out 2.19 eV above the valence-band top and 0.31 eV below the conduction-band bottom. No negative state was found to be stable in the gap (but no starting structure put a second electron into the first one's distortion).", "Counting from the valence-band top, the study from r²SCAN's energies, in the same gap, has (+1/0) at 2.26 eV. That study's energy at a charge of 0 isn't plain r²SCAN's, whose self-interaction tends to spread a carrier. The trapped electron's energy is taken from its orbital, as calculated in the same structure without that carrier. Not all of that study's levels are settled.", "At a charge of +1, it has 4 O at 2.17 to 2.34 Å, where Sn had 4 O at 2.16 to 2.37 Å. At a charge of 0, with one unpaired electron and 72% of the atoms' spin on one Nb, it has 6 O at 2.20 to 2.67 Å, where Sn had 4 O at 2.16 to 2.37 Å."]}, "run_times": {"this_property": ["Our DFT code, r²SCAN single point (18 atoms, 36 k-points): 10 s on 4 vCPUs (Intel Xeon Platinum 8488C).", "Our DFT code, HSE06 single point with band energies (18 atoms, 36 k-points, bands at 3 k-points): 58 s on 16 vCPUs (AMD EPYC).", "Our DFT code, r²SCAN single point with band energies (18 atoms, 100 k-points, bands at 4 k-points): 18 s on 4 vCPUs (AMD EPYC 9R45).", "Our DFT code, r²SCAN DFPT Γ-point phonons, permittivity and Born charges with their ground state (18 atoms, 72 k-points, 72-point k-mesh for the density and further k-points of its own for the field's response): 53 s on 16 vCPUs (Intel Xeon).", "Our DFT code, r²SCAN DFPT Γ-point phonons with their ground state (18 atoms, 270 k-points): 3.0 min on 16 vCPUs (Intel Xeon).", "pydefect, finite-size charge corrections, 14 runs: 2 to 4 s each on 4 vCPUs, summing to 31 s.", "Its runs, timed or not, include those on the perfect crystal, and the semilocal search for the defect's structures."]}}